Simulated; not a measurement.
{"formula": "Rb3Y3NbS8", "space_group": "R-3m", "property": "relaxed structure and formation energy", "method": {"name": "r²SCAN+rVV10", "program": "dft"}, "notes": ["A learned potential took the relaxation's first steps, and DFT finished it. No distortion of lower symmetry was looked for, except any that an order of spins or orbitals brings, so the crystal may be unstable against one.", "The hull is built from a list of measured and predicted phases of these elements, in the same method. Most of those were relaxed by a learned potential and then loosely by DFT, which in a few left the potential's cell as it was.", "In our tests the cohesive energies of 22 transition metals missed by 0.4 eV per atom on average, and a compound carries its elements' errors in proportion.", "A label such as S1 counts that element's sites, in the structure's order.", "Our list of phases has no other structure of this formula, so none was compared.", "Its gap is called direct or indirect in the zone of the magnetic cell, which is twice as large as the crystal's primitive cell and folds its bands.", "Without a U, the gap in r²SCAN+rVV10 of a compound with moments on an open d shell can be several times too narrow.", "r²SCAN+rVV10 can choose the wrong magnetic order, or give one to a crystal that really has none."], "caution": "Some of these results are doubtful; see the notes after them.", "structure": {"cell": {"a": 7.849, "c": 23.24}, "sites": [["Rb", "9d", 0.5, 0, 0.5], ["Y", "9e", 0.5, 0, 0], ["Nb", "3a", 0, 0, 0], ["S", "6c", 0, 0, 0.2684], ["S", "18h", 0.1558, 0.8442, 0.0612]], "relaxed_in": "r²SCAN+rVV10", "before_relaxation": {"source": "a calculated one from the Alexandria database", "space_group": "R-3m", "cell": {"a": 7.901, "c": 23.543}, "sites": [["Rb", "9d", 0.5, 0, 0.5], ["Y", "9e", 0.5, 0, 0], ["Nb", "3a", 0, 0, 0], ["S", "6c", 0, 0, 0.269], ["S", "18h", 0.1553, 0.8447, 0.0609]]}}, "values": {"formation_energy_eV_per_atom": -1.931, "energy_above_hull_meV_per_atom": 68, "cohesive_energy_eV_per_atom": 5.06, "band_gap_eV": 0.34, "gap_is_direct": false, "least_direct_gap_eV": 0.49, "density_g_per_cm3": 3.51, "volume_Å3_per_atom": 27.55, "magnetic_order": "antiferromagnetic", "kind_of_order_is_decided_in_this_method": false, "net_moment_μB_per_formula_unit": 0.0, "dimensions_of_bonding": 3, "is_polar": false, "nearest_neighbours_Å": {"Nb–S": 2.55, "Y–S": 2.72, "Rb–S": 3.27}, "neighbours": {"Rb": "6 S (2 at 3.27 and 4 at 3.29 Å)", "Y": "6 S (2 at 2.72 and 4 at 2.74 Å) [YS₆ octahedron, angles 81 to 99°]", "Nb": "6 S at 2.55 Å [NbS₆ octahedron]", "S1": "3 Y at 2.72 Å and 3 Rb at 3.27 Å", "S2": "1 Nb at 2.55 Å, 2 Y at 2.74 Å and 2 Rb at 3.29 Å"}, "shortest_distances_of_other_pairs_Å": {"Rb–Rb": 3.92, "Y–Y": 3.92, "Y–Nb": 3.92}, "lowest_mixture_of_other_formulas": [{"formula": "RbYS2", "space_group": "R-3m", "share_of_atoms": 0.693, "formation_energy_eV_per_atom": -2.182, "structure_is_from": "the Materials Project"}, {"formula": "RbNb3S6", "space_group": "P-62m", "share_of_atoms": 0.209, "formation_energy_eV_per_atom": -1.4, "structure_is_from": "our own calculations"}, {"formula": "Y2S3", "space_group": "Pnma", "share_of_atoms": 0.067, "formation_energy_eV_per_atom": -2.427, "structure_is_from": "the Materials Project"}, {"formula": "Rb3Nb2S11", "space_group": "P2_1/c", "share_of_atoms": 0.03, "formation_energy_eV_per_atom": -1.007, "structure_is_from": "the Materials Project"}], "energy_above_that_mixture_meV_per_atom": 68}, "notes_on_the_results": {"notes": ["Through its 6 S, Y shares edges with 4 Y and 2 Nb. Through its 6 S, Nb shares edges with 6 Y. That count leaves out Rb.", "The formation energy is relative to bcc Rb, hcp Y (ferromagnetic in r²SCAN+rVV10, unlike the real metal; the moments lower that metal by about 40 meV per Y atom), bcc Nb and orthorhombic S₈.", "The Y₂S₃ in the mixture lies 10 meV per atom below a measured form, which is in space group P2_1/m (COD 4030479).", "The magnetic order is undecided, since the lowest states are too close to rank with confidence. The spins lie 7.8 Å or more apart and hardly couple, so they would be paramagnetic at all but the lowest temperatures.", "The gap depends on the order: in r²SCAN+rVV10 and on the same k-points, another state, with a net moment of 1.0 μB per formula unit, has a gap that is 0.09 eV narrower."], "on_the_method": {"known_error": "On compounds with a large volume per atom in our tests, it missed measured formation enthalpies by 0.06 eV per atom and volumes by 1.7% on average. Its competing phases and elements may have used any of our builds. Put on one zero, their energies agreed within 0.13 meV per atom in nine of ten, but about one magnetic run in fifty ended in another state."}}, "run_times": {"relaxation_and_ground_state": ["The learned potential PET-MAD, first guess at the structure, which DFT may not use (15 atoms): 10 s on 4 vCPUs (Intel Xeon).", "r²SCAN+rVV10 single point, 2 runs (15 atoms): 10 s (4×4×4 k-mesh, light settings) and 17 s (25 k-points, spin-polarised) on 4 vCPUs (Intel Xeon).", "r²SCAN+rVV10 single point, 7 runs (spin-polarised): from 9 s (15 atoms, 4×4×4 k-mesh, light settings) to 1.7 min (30 atoms, 64 k-points) on 16 vCPUs (Intel Xeon), summing to 5.1 min.", "r²SCAN+rVV10 relaxation (15 atoms, 4×4×4 k-mesh, spin-polarised, 5 steps): 21 s on 16 vCPUs (Intel Xeon).", "r²SCAN+rVV10 single point with band energies, 2 runs (30 atoms, 64 k-points, spin-polarised): 91 s (bands at 54 k-points) and 2.2 min (bands at 64 k-points) on 16 vCPUs (Intel Xeon).", "Together these used 2.5 vCPU-hours."]}}